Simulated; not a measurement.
{"formula": "Ag2MgSnS4", "space_group": "I-4", "property": "point defect", "of": {"defect": "Sr on Ag's site", "site": ["Ag", "2c", 0, 0.5, 0.25]}, "method": {"name": "HSE06 supercell at one k-point, with the atoms held where r²SCAN left them after a search in PBEsol, and corrected for its size", "program": "VASP 6.6.1, with our DFT code for the band gap and the permittivities, and pydefect 0.10.1 for the correction", "known_error": "Twenty donors' levels were 0.13 eV from measured ones on average, but the eight deeper than 0.1 eV were 0.3 off and the worst 1.2."}, "notes": ["VASP then ran HSE06 on three of the defect's structures and on the perfect cell, with the atoms held. Those are the states that were stable in r²SCAN or might become so, and the hybrid hasn't tested any other charge. The valence-band top is the perfect cell's highest level, moved by r²SCAN's step from its k-point to the true top, and the gap of 1.9 eV is HSE06's by our DFT code. These values leave out spin–orbit coupling, which hardly changes the ground state's gap.", "Only the nearest neighbours are listed, so longer bonds may be left out.", "A shallow level's depth isn't the hybrid's own, since the model takes its mass and permittivity from the study in r²SCAN.", "The remaining notes are on the crystal's structure and ground state.", "r²SCAN puts Cu's and Ag's filled d levels too high, so such a compound's gap is typically 0.6 to 1.1 eV too narrow, and can close."], "caution": "Some of these results are doubtful; see the notes after them.", "structure": {"cell": {"a": 5.84, "c": 11.214}, "sites": [["Ag", "2a", 0, 0, 0], ["Ag", "2c", 0, 0.5, 0.25], ["Mg", "2b", 0, 0, 0.5], ["Sn", "2d", 0, 0.5, 0.75], ["S", "8g", 0.2306, 0.254, 0.6254]], "relaxed_in": "r²SCAN", "starting_structure": "a calculated one from the Alexandria database"}, "values": {"host_band_gap_eV": 1.93, "stable_charges": [1, 0], "transition_levels": [{"charges": "+1/0", "above_valence_band_eV": 1.89, "below_conduction_band_eV": 0.04, "kind": "shallow donor"}]}, "ground_state": {"method": "r²SCAN", "program": "our DFT code", "energy_above_hull_meV_per_atom": 5, "magnetic_order": "none"}, "notes_on_the_results": {"notes": ["Charges from +1 to −1 were calculated, in a supercell of 48 atoms whose images lie 10.8 Å apart. There, at one mean-value k-point, away from Γ, VASP relaxed nine defect structures with PBEsol, and then, with r²SCAN, the best at each charge that the defect held. A relaxation stops, often at its first step in the second functional, once it is predicted to gain under 4 meV more in the first or 8 meV in the second, and that gain is counted. One that runs out of steps may have up to 50 meV left. The size correction (after Kumagai and Oba) uses a static permittivity of 8.4. Of two sites it is on the one that is lowest at a charge of +1, by 0.21 eV in PBEsol. Its other charges were started only there, and on another site its levels may differ.", "As the Fermi level rises through the gap, the defect's charge goes from +1 to 0. (+1/0) is shallow: no deeper state of its electron was found, and a hydrogen-like model with a calculated band mass of 0.22 free-electron masses binds it by roughly 0.042 eV. No negative state was found to be stable in the gap.", "Counting from the valence-band top, the study from r²SCAN's energies, in the same gap, has (+1/0) shallow, about 0.042 eV from the conduction-band bottom by a hydrogen-like model.", "At a charge of +1, it has 4 S at 2.82 Å, where Ag had 4 S at 2.57 Å.", "At a charge of −1 the extra electrons spread widely from each of the search's usual starting structures that settled in PBEsol, whose conduction band lies too low. So three distorted starting structures were relaxed again at a k-point where that band lies 0.38 eV higher. None gave a settled structure with those electrons localised in the gap. A DX centre isn't ruled out."]}, "run_times": {"this_property": ["Our DFT code, r²SCAN single point (8 atoms, 4×4×4 k-mesh): 9 s on 4 vCPUs (Intel Xeon).", "Our DFT code, HSE06 single point (8 atoms, 75 k-points): 37 s on 16 vCPUs (AMD EPYC).", "Our DFT code, r²SCAN single point with band energies (8 atoms, 5×5×5 k-mesh, bands at 4 k-points): 8 s on 4 vCPUs (AMD EPYC).", "Our DFT code, r²SCAN DFPT Γ-point phonons, permittivity and Born charges with their ground state (8 atoms, 128 k-points, further k-points of its own for the field's response): 54 s on 16 vCPUs (AMD EPYC).", "pydefect, finite-size charge corrections, 13 runs: 2 to 4 s each on 4 vCPUs, summing to 36 s.", "Its runs, timed or not, include those on the perfect crystal, and the semilocal search for the defect's structures."]}}